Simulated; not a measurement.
{"formula": "K4CuMg3F12", "space_group": "Im-3m", "property": "effective masses", "method": {"name": "r²SCAN without spin–orbit coupling or phonons, as the bare bands' conductivity masses, averaged over each edge's carriers at 300 K", "program": "The DFT code and BoltzTraP2 26.3.1"}, "notes": ["The distance to the next band is the least at one k-point, among the states within 0.1 eV of the edge.", "The masses are averaged over magnetic domains.", "A density-of-states mass is that of one band with both spins which would hold as many carriers.", "The moments are held in their order, which a real crystal may have lost at 300 K. Another order, even of nearly the same energy, can halve or double a heavy mass.", "Values are capped at 50 mₑ. A heavier mass is only rough, and the interpolation's noise can make it far too light.", "The calculated cell is nearly 4 copies of a smaller one. That folds the bands, so the next band can be the same one, brought from another wavevector.", "The remaining notes are on the crystal's structure and ground state.", "r²SCAN can choose the wrong magnetic order, or give one to a crystal that really has none."], "caution": "Some of these results are doubtful; see the notes after them.", "values": {"electron_mass_mₑ": "over 50", "electron_density_of_states_mass_mₑ": 13, "effective_density_of_conduction_states_at_300_K_per_cm3": 1.2e+21, "distance_to_the_next_conduction_band_of_its_spin_eV": 4.19, "distance_to_the_conduction_bottom_of_the_other_spin_eV": 4.17, "hole_mass_mₑ": "over 50", "hole_density_of_states_mass_mₑ": 17, "effective_density_of_valence_states_at_300_K_per_cm3": 1.8e+21, "distance_to_the_next_valence_band_of_its_spin_eV": 0.88, "distance_to_the_valence_top_of_the_other_spin_eV": 0.73}, "structure": {"cell": {"a": 7.991}, "sites": [["K", "8c", 0.25, 0.25, 0.25], ["Cu", "2a", 0, 0, 0], ["Mg", "6b", 0, 0.5, 0.5], ["F", "12d", 0.25, 0, 0.5], ["F", "12e", 0.2523, 0, 0]], "relaxed_in": "r²SCAN", "starting_structure": "a calculated one from the Alexandria database"}, "ground_state": {"method": "r²SCAN", "program": "dft", "energy_above_hull_meV_per_atom": 14, "magnetic_order": "ferromagnetic", "kind_of_order_is_decided_in_this_method": false}, "notes_on_the_results": {"notes": ["Electrons: 80 mₑ in all directions. Their density-of-states mass, that of one band with both spins which would hold as many carriers as all their valleys do, is 13.1 mₑ. At the edge's own wavevector, the next band of its spin lies 6.43 eV higher. Among the states within 0.1 eV of the edge, that vertical distance falls to about 4.19 eV. The other spin's edge lies about 4.17 eV higher.", "Holes: 67 mₑ in all directions. Their density-of-states mass, that of one band with both spins which would hold as many carriers as all their valleys do, is 17.0 mₑ. At the edge's own wavevector, the next band of its spin lies 0.95 eV lower. Among the states within 0.1 eV of the edge, that vertical distance falls to about 0.88 eV. The other spin's edge lies about 0.73 eV lower.", "The gap of these bands, 1.08 eV, is well under HSE06's, 4.48, but HSE06 can overstate the gaps of such compounds, so either may be the nearer.", "The remaining notes are on the crystal's structure and ground state.", "The magnetic order is undecided, since the lowest states are too close to rank with confidence.", "A distortion to a lower symmetry strains the crystal by up to 1.5% and shifts atoms by up to 0.07 Å, which is averaged out in the structure that is given.", "Without a U, the gap in r²SCAN of a compound with moments on an open d shell can be several times too narrow."], "on_the_method": {"known_error": "We have no test on magnets or on bands as narrow as its electrons' and holes', whose masses depend strongly on the functional, and whose real carriers often hop as small polarons."}}, "run_times": {"this_property": ["r²SCAN single point with band energies, 5 runs (20 atoms, 192 k-points, spin-polarised): from 9 s (bands at 44 k-points) to 98 s (bands at 320 k-points) on 16 vCPUs, summing to 2.7 min.", "BoltzTraP2, band interpolation and Boltzmann transport (20 atoms, 2 bands, 34 irreducible k-points): 2 s on 4 vCPUs (AMD EPYC).", "Together these used 43 vCPU-minutes."]}}